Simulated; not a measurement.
{"formula": "LaCoSn5", "space_group": "P4/mmm", "property": "magnetic moments under pressure", "method": {"name": "r²SCAN, from cells of slightly less and more volume with the shape and atoms relaxed, at 0 K", "program": "dft", "known_error": "In our tests of r²SCAN on three strongly magnetic metals, the net moment's fall with pressure was within 12% of the measured one in two of them, but three times too small in YFe₂, and in 29 crystals whose d ln m/d ln V was 1 or more, another meta-GGA found no magnetic order in half, and typically differed by a factor of two in the rest."}, "notes": ["The values leave out spin–orbit coupling.", "The remaining notes are on the crystal's structure and ground state.", "r²SCAN puts the magnetic metals Cr, Fe and Co too low in energy beside many of their compounds, so one that has been made can seem unstable, most of all where that element is among its competing phases. r²SCAN puts grey tin, the reference for Sn, about 0.1 eV per atom too far below white tin, the metal (against the real difference in Mehl et al., arXiv:2010.07168). So a metal's formation energy can be about 0.1 eV too high for each Sn atom, as our fit to measured intermetallics also finds, with a wide scatter. That changes its energy above the hull only where elemental Sn is a competing phase.", "r²SCAN can give a metal moments that are too large, or that the real one lacks, and can choose the wrong order."], "structure": {"cell": {"a": 4.642, "c": 7.865}, "sites": [["La", "1a", 0, 0, 0], ["Co", "1b", 0, 0, 0.5], ["Sn", "1c", 0.5, 0.5, 0], ["Sn", "4i", 0, 0.5, 0.313]], "relaxed_in": "r²SCAN", "starting_structure": "a calculated one from the Alexandria database"}, "values": {"log_moment_slope_with_log_volume": 4.38, "hydrostatic_bulk_modulus_GPa": 63.6}, "ground_state": {"method": "r²SCAN", "program": "dft", "energy_above_hull_meV_per_atom": 85, "magnetic_order": "antiferromagnetic"}, "notes_on_the_results": {"notes": ["With 2% less and more volume (steps of 0.02 in ln V), and the shape and atoms relaxed, in the same magnetic order, the pressure changes by +1.33 and −1.22 GPa, which is a bulk modulus of 63.6 GPa. Each 1% of volume changes a by 0.33% and c by 0.34%.", "The integral of the spin density's size, which is 0.22 μB per atom, changes by −9.33% when squeezed and by +8.19% when stretched, so d ln m/d ln V is 4.38."]}, "run_times": {"this_property": ["r²SCAN relaxation in a fixed cell, 6 runs (14 atoms, 270 k-points, spin-polarised): from 37 s (1 step) to 76 s (3 steps) on 16 vCPUs (Intel Xeon), summing to 6.1 min."]}}